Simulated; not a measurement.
{"formula": "Rb2CeTe3O12", "space_group": "R-3m", "property": "effective masses", "method": {"name": "r²SCAN without spin–orbit coupling or phonons, as the bare bands' conductivity masses, averaged over each edge's carriers at 300 K", "program": "The DFT code and BoltzTraP2 26.3.1", "known_error": "We have no test on f bands, whose masses depend strongly on the functional."}, "notes": ["A carrier's mass is the harmonic mean over directions.", "The distance to the next band is the least at one k-point, among the states within 0.1 eV of the edge.", "Coordinates of k are in the reciprocal axes of the conventional cell.", "The remaining notes are on the crystal's structure and ground state.", "The gap in r²SCAN is typically 20 to 30% too narrow, by our tests."], "caution": "Some of these results are doubtful; see the notes after them.", "structure": {"cell": {"a": 7.268, "c": 19.156}, "sites": [["Rb", "6c", 0, 0, 0.3865], ["Ce", "3a", 0, 0, 0], ["Te", "9d", 0.5, 0, 0.5], ["O", "18h", 0.1321, 0.8679, 0.1833], ["O", "18h", 0.1401, 0.8599, 0.9298]], "relaxed_in": "r²SCAN", "starting_structure": "a calculated one from the Alexandria database"}, "values": {"electron_mass_mₑ": 1.6, "electron_masses_by_direction_mₑ": {"in the ab plane": 1.6, "along c": 1.8}, "electron_density_of_states_mass_mₑ": 1.6, "effective_density_of_conduction_states_at_300_K_per_cm3": 5.2e+19, "conduction_bottom_at": "zone-boundary point k = (0, 0, 1.5)", "distance_to_the_next_conduction_band_eV": 0.16, "hole_mass_mₑ": 2.3, "hole_masses_by_direction_mₑ": {"in the ab plane": 3.8, "along c": 1.3}, "hole_density_of_states_mass_mₑ": 6.5, "effective_density_of_valence_states_at_300_K_per_cm3": 4.1e+20, "valence_top_at": "zone-boundary point k = (0, 0.5, 1)", "distance_to_the_next_valence_band_eV": 0.0}, "ground_state": {"method": "r²SCAN", "program": "dft", "energy_above_hull_meV_per_atom": 0, "magnetic_order": "none"}, "notes_on_the_results": {"notes": ["The conduction band may be cerium's 4f, which r²SCAN misplaces."]}, "run_times": {"this_property": ["r²SCAN single point with band energies (18 atoms, 50 k-points, bands at 32 k-points): 19 s on 4 vCPUs (AMD EPYC).", "r²SCAN single point with band energies, 4 runs (18 atoms, 50 k-points): from 13 s (bands at 189 k-points) to 25 s (bands at 320 k-points) on 16 vCPUs (AMD EPYC), summing to 73 s.", "BoltzTraP2, band interpolation and Boltzmann transport (18 atoms, 7 bands, 421 irreducible k-points): 5 s on 4 vCPUs (Intel Xeon).", "Together these used 21 vCPU-minutes."]}}